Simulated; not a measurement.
{"formula": "Mg2SiS4", "space_group": "Pnma", "property": "point defect", "of": {"defect": "Si on S's site", "site": ["S", "8d", 0.1661, 0.5242, 0.2533]}, "method": {"name": "r²SCAN supercell at one k-point, searched from several starting structures in PBEsol, corrected for its size, and set against HSE06's band edges", "program": "VASP 6.6.1, with our DFT code for the band edges and the permittivity, and pydefect 0.10.1 for the correction", "known_error": "This sort of defect wasn't checked systematically, but donors' levels deeper than 0.1 eV were 0.4 eV from measured ones on average, and anion vacancies' 0.6 eV; formation energies were 0.5 eV off for Schottky and Frenkel pairs, nearly all in halides, and a like calculation of neutral oxygen vacancies was 0.8 eV off."}, "notes": ["The remaining notes are on the crystal's structure and ground state.", "The gap in r²SCAN is typically 20 to 30% too narrow, by our tests."], "values": {"host_band_gap_eV": 4.03, "stable_charges": [4, 2, 1, 0, -1, -2], "further_charges_may_be_stable": true, "transition_levels": [{"charges": "+4/+2", "above_valence_band_eV": 0.6, "below_conduction_band_eV": 3.43}, {"charges": "+2/+1", "above_valence_band_eV": 1.52, "below_conduction_band_eV": 2.51}, {"charges": "+1/0", "above_valence_band_eV": 2.04, "below_conduction_band_eV": 1.99}, {"charges": "0/-1", "above_valence_band_eV": 2.49, "below_conduction_band_eV": 1.54}, {"charges": "-1/-2", "above_valence_band_eV": 3.46, "below_conduction_band_eV": 0.57}], "formation_energy_with_fermi_level_at_valence_band_top_eV": {"+4": -1.13, "+3": -0.31, "+2": 0.07, "+1": 1.58, "0": 3.62, "-1": 6.12, "-2": 9.58}, "formation_energy_with_fermi_level_in_mid_gap_eV": 3.6, "growth_for_these_energies": {"favours_the_defect": "most", "chemical_potentials_from_elements_at_0_K_eV": {"Si": 0.0, "S": -1.29}, "in_equilibrium_with": ["elemental Si", "solid MgS from the Materials Project"]}, "opposite_growth": {"chemical_potentials_from_elements_at_0_K_eV": {"Si": -2.58, "S": 0.0}, "in_equilibrium_with": ["elemental S", "solid MgS from the Materials Project"], "adds_to_formation_energy_eV": 3.88}, "unpaired_electrons": {"+4": 0, "+2": 0, "+1": 1, "0": 0, "-1": 1, "-2": 0}, "capture_of_a_carrier": {"charge_before": 0, "captures": "hole", "zero_phonon_line_eV": 2.04, "relaxation_energy_eV": 0.6, "mean_phonon_energy_meV": 39, "huang_rhys_factor": 15.4, "classical_barrier_to_nonradiative_capture_eV": 0.86, "emission_peak_if_radiative_eV": 1.44, "emission_width_at_300_K_eV": 0.45}}, "structure": {"cell": {"a": 12.722, "b": 7.434, "c": 5.926}, "sites": [["Mg", "4a", 0, 0, 0], ["Mg", "4c", 0.2312, 0.25, 0.4927], ["Si", "4c", 0.4105, 0.25, 0.9059], ["S", "4c", 0.065, 0.25, 0.739], ["S", "4c", 0.4078, 0.25, 0.2611], ["S", "8d", 0.1661, 0.5242, 0.2533]], "relaxed_in": "r²SCAN", "starting_structure": "a calculated one from the Materials Project"}, "ground_state": {"method": "r²SCAN", "program": "our DFT code", "energy_above_hull_meV_per_atom": 0, "magnetic_order": "none"}, "notes_on_the_results": {"notes": ["Charges from +4 to −2 were calculated, in a supercell of 56 atoms whose images lie 9.5 Å apart. There, at one mean-value k-point, away from Γ, VASP relaxed 23 defect structures with PBEsol, and then, with r²SCAN, the best at each charge that the defect held. A relaxation stops, often at its first step in the second functional, once it is predicted to gain under 4 meV more in the first or 8 meV in the second, and that gain is counted. One that runs out of steps may have up to 50 meV left. The size correction (after Kumagai and Oba) uses a static permittivity of 8.5 to 9.5 by axis. Of three sites it is on the one that is lowest at a charge of −2, by 0.24 and 0.30 eV in PBEsol. Its other charges were started only there, and on another site its levels may differ.", "Aligned by the mean electrostatic potential, HSE06's valence-band top lies 0.46 eV below r²SCAN's, and its conduction-band bottom 0.11 eV above r²SCAN's, whose gap is 3.46 eV with the supercell's settings. Unless it is said below, a deep level stays put while those edges move, so its depth changes by that edge's shift.", "The level (+4/+2) takes more than one electron at once (negative U), and there the charge +3 lies 0.22 eV higher.", "At a charge of −2, it has 1 Si at 2.20 Å and 3 Mg at 2.53 to 2.59 Å, where S had 1 Si at 2.14 Å and 3 Mg at 2.60 to 2.63 Å. At a charge of −1, with one unpaired electron and 57% of the atoms' spin on one Si, it has 1 Si at 2.27 Å and 3 Mg at 2.57 to 2.73 Å, where S had 1 Si at 2.14 Å and 3 Mg at 2.60 to 2.63 Å. At a charge of 0, it has 1 Si at 2.31 Å, 1 S at 2.35 Å and 2 Mg at 2.56 to 2.61 Å, where S had 1 Si at 2.14 Å and 3 Mg at 2.60 to 2.63 Å (of which 1 Mg is now 3.36 Å away), and lies 0.8 Å off the site, and one S atom has moved 0.8 Å towards the defect's site. At a charge of +1, with one unpaired electron and 57% of the atoms' spin on one Si, it has 1 S at 2.31 Å, 1 Si at 2.36 Å and 2 Mg at 2.59 to 2.81 Å, where S had 1 Si at 2.14 Å and 3 Mg at 2.60 to 2.63 Å (of which 1 Mg is now 3.68 Å away), and lies 1.0 Å off the site. At a charge of +2, it has 2 S at 2.29 to 2.36 Å, 1 Si at 2.45 Å and 1 Mg at 2.52 Å, where S had 1 Si at 2.14 Å and 3 Mg at 2.60 to 2.63 Å (of which 2 Mg are now 3.97 to 4.19 Å away), and lies 1.6 Å off the site, and one Mg atom has moved 1.2 Å off its site.", "At a charge of 0 the defect can capture a hole from the valence-band top, which frees 2.04 eV. The atoms then move, by 2.5 amu^½ Å in mass-weighted distance, and give 0.60 eV to phonons, so the emission peaks at 1.44 eV. Of that relaxation, 0.19 eV is the correction for the cell's size, mostly for the ions' polarisation beyond it. The motion and its forces are only those within the cell. By the forces that set off that motion, the phonons' mean energy is 39 meV, and so the Huang–Rhys factor is 15. That makes the band 0.36 eV wide at half its height in the cold, and 0.45 eV at 300 K. The two states' parabolas cross 0.86 eV up, which is the classical barrier to capture without light. Any error in HSE06's gap passes into these energies. Stiff modes rule the phonons' mean energy, so the Huang–Rhys factor is a lower bound. In our tests in GaN, this method's emission peaks were 0.15 to 0.9 eV too low.", "With the Fermi level less than 0.28 eV above the valence-band top its energy is below zero, so it would form until it had pushed the Fermi level back.", "The size correction reaches 2.9 eV, so the energy at a charge of +4 and +3 is less sure. Its structure at a charge of +4 isn't described here, and may differ by bonds that are broken or made. No charge more positive than +4 was calculated, though it may reach one, so a level may be missing, and the formation energy too high. Only the nearest neighbours are listed, so longer bonds may be left out. HSE06 often makes so wide a gap too narrow, by a few tenths of an eV or, in the widest, by over 2 eV, so levels may lie further from one edge or both than is given, and one just inside the true gap may be missed. The edges' error also passes into the formation energies of charged states, and of those with a shallow or localised carrier."]}, "run_times": {"this_property": ["Our DFT code, r²SCAN single point (28 atoms, 16 k-points): 14 s on 4 vCPUs (AMD EPYC).", "Our DFT code, HSE06 single point (28 atoms, 18 k-points): 57 s on 32 vCPUs (AMD EPYC).", "Our DFT code, r²SCAN single point with band energies (28 atoms, 40 k-points, bands at 4 k-points): 11 s on 16 vCPUs (AMD EPYC).", "Our DFT code, r²SCAN DFPT Γ-point phonons, permittivity and Born charges with their ground state (28 atoms, 16 k-points, further k-points of its own for the field's response): 87 s on 16 vCPUs (AMD EPYC).", "pydefect, finite-size charge corrections, 26 runs: 2 to 3 s each on 4 vCPUs, summing to 59 s.", "Its runs, timed or not, include those on the perfect crystal, and any on an element, but not those behind its hull of competing phases."]}}